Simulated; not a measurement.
{"formula": "Sr2PtAl3", "space_group": "P6_3/mmc", "property": "electric field gradients and quadrupole couplings", "method": {"name": "r²SCAN", "program": "dft", "known_error": "These runs use's own PAW data, which differ from the ground state's."}, "notes": ["The gradients are for atoms at rest. Vzz is the tensor's principal value of largest size. A coupling is the size of eQVzz/h, for the isotope's tabulated quadrupole moment Q (Stone, IAEA, INDC(NDS)-0833, 2021).", "Spin–orbit coupling is left out, which can move the gradients at and beside Pt. In our tests it moved some heavy elements' by next to nothing, and Bi's in Bi₂Se₃ by over half.", "We haven't compared a gradient at Pt with measurement, so the known error doesn't cover it."], "caution": "Some of these results are doubtful; see the notes after them.", "structure": {"cell": {"a": 5.892, "c": 8.813}, "sites": [["Sr", "4f", "1/3", "2/3", 0.0519], ["Pt", "2a", 0, 0, 0], ["Al", "6h", 0.8459, 0.6918, 0.25]], "relaxed_in": "r²SCAN", "starting_structure": "a calculated one from the Alexandria database"}, "values": {"sites": {"Sr": {"Vzz_1e21_V_per_m2": 4.7, "asymmetry": 0.0, "isotope": "87Sr", "quadrupole_coupling_size_MHz": 34.7, "highest_NQR_line_MHz": 5.78}, "Pt": {"Vzz_1e21_V_per_m2": -4.44, "asymmetry": 0.0, "Vzz_axis": "along c"}, "Al": {"Vzz_1e21_V_per_m2": -1.7, "asymmetry": 0.06, "isotope": "27Al", "quadrupole_coupling_size_MHz": 6.03, "highest_NQR_line_MHz": 1.81}}}, "ground_state": {"method": "r²SCAN", "program": "dft", "energy_above_hull_meV_per_atom": 67, "magnetic_order": "none"}, "notes_on_the_results": {"notes": ["By Löwdin's projections in the DFT code, Pt's d orbitals hold 8.96 electrons, and dxy + dx²−y² − (dxz + dyz)/2 − dz² is +0.14, with z along the axis of Vzz. These counts move charge from anions to cations, so they compare only between sites with like neighbours, and to about 0.03 electron. A positive imbalance makes Vzz more positive, but uneven p orbitals, which aren't counted, often outweigh it.", "The gradient at Pt is what is left of large parts that cancel.", "At Sr and Al, a coarser mesh of k-points may change the gradient by up to a quarter, or by 0.04 × 10²¹ V/m² where it is small."]}, "run_times": {"this_property": ["r²SCAN single point with electric field gradients (12 atoms, 968 k-points): 62 s on 4 vCPUs (Intel Xeon).", "r²SCAN single point with electric field gradients on a coarser k-mesh as a check (12 atoms, 486 k-points): 16 s on 4 vCPUs (Intel Xeon).", "r²SCAN single point (12 atoms, 486 k-points): 23 s on 4 vCPUs (AMD EPYC).", "Together these used 6.7 vCPU-minutes."]}}